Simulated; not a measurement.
{"material": "amorphous Ge₃₃As₃₀Sb₆Te₃₁", "nominal_atomic_percent": {"As": 30.0, "Ge": 33.0, "Sb": 6.0, "Te": 31.0}, "how_its_cells_were_made": "A learned potential (a NEP) cooled 6 melts of about 100 atoms (starting temperature 1200 K) at 0.7 K/ps, under 0.3 GPa, and another, PET-MAD, annealed them. VASP, in r²SCAN+rVV10 without spin, then relaxed each glass's atoms and volume at 0 K. The melts were cooled under a load, which was chosen to bring six trial glasses near their measured densities. So fast a quench leaves more disorder than a real glass has, and the composition may really crystallise or unmix.", "cells": 6, "density": {"method": "The volume that VASP's r²SCAN+rVV10 gave after the learned potential's quench.", "known_error": "It was about 4% under the measured density in 32 chalcogenide glasses and films.", "g_per_cm3": 5.42}, "thermal_conductivity": {"method": "Calculated by the harmonic theory of Allen and Feldman, in r²SCAN+rVV10 without spin, by our plane-wave PAW DFT code. That relaxed each cell's atoms again at its volume, to 0.003 eV/Å, and found its force constants by perturbation theory, at 300 eV and Γ. They were interpolated to 4×4×4 wavevectors, with the long-ranged forces of the Born charges. Those forces are left out in cells 1, 2, 3, 4 and 5, where the filled and empty levels at that k-point, which may be a defect's, lie within 0.5 eV, and the levels there are smeared by 0.05 eV. A mode's diffusivity sums its couplings to the others by the heat flux, and we gave that sum's delta function a Gaussian's standard deviation of 0.37 to 0.39 meV, which is four spacings of the lower half of the modes. The modes have Bose–Einstein statistics, and the structure is frozen at every temperature. Anharmonicity, the long free paths of sound waves, any electrons' heat and a film's interfaces are left out.", "known_error": "It usually reads low, and it failed its check on changes. For about 35 chalcogenide glasses and films at room temperature, it gave a median of about 0.75 of the measured value, and 0.6 to 1.15 for eight in ten. Most bulk selenides read about 0.7, as did Ge₂Sb₂Te₅, the best-measured film, while one laboratory's films and two Te-rich glasses mostly read high. It followed the changes among bulk Ge–Ga–Se glasses, but among like tellurides it did worse than assuming none. Other temperatures are unchecked, and many such glasses soften or crystallise below 600 K.", "numerical_tests": "In tests on about ten chalcogenide cells, another k-point moved the value at 300 K by up to 4%, and the recommended 500 eV by about 1% at most. Leaving out the Born charges' forces lowered it by 2 to 6%. VASP's force constants, with our own sum, gave 7% more in one cell. Twice the atoms moved GeSe₂'s by −1 ± 3%.", "cautions": ["Some of these results are doubtful; see the notes after them."], "at_300_k_w_per_m_k": 0.175, "its_standard_error_over_the_cells": 0.006, "by_cell_at_300_k_w_per_m_k": {"1": 0.162, "2": 0.182, "3": 0.198, "4": 0.163, "5": 0.168, "6": 0.176}, "thermal_diffusivity_at_300_k_mm2_per_s": 0.126, "by_temperature_w_per_m_k": {"100 K": 0.16, "150 K": 0.168, "200 K": 0.172, "250 K": 0.174, "300 K": 0.175, "400 K": 0.176, "500 K": 0.176, "600 K": 0.176}, "notes_on_the_results": {"cautions": ["In cell 5, some interpolated modes away from Γ are imaginary, and are left out."]}}, "minimum_thermal_conductivity": {"method": "Cahill and Pohl's formula, for comparison, with the speeds of sound from Voigt's averages of VASP's r²SCAN+rVV10 elastic constants. For those a learned potential proposed how the ions follow a strain.", "known_error": "It reads high. For about 35 chalcogenides, the value at 300 K was a median 1.3 times the measured one, and 1.1 to 2.1 for eight in ten. Such cells' Young's moduli average about 14% under the measured ones, so the speeds are probably a little low.", "longitudinal_and_transverse_speeds_km_per_s": [2.81, 1.58], "at_300_k_w_per_m_k": 0.35, "at_high_temperature_w_per_m_k": 0.35}, "thermodynamics": {"method": "Our harmonic sums over the same r²SCAN+rVV10 modes of our DFT code, at constant volume.", "known_error": "They weren't checked against measurements. They leave out anharmonicity, expansion, the glass transition and the configurational entropy.", "heat_capacity_j_per_g_k": {"100 K": 0.196, "150 K": 0.229, "200 K": 0.244, "250 K": 0.252, "300 K": 0.256, "400 K": 0.261, "500 K": 0.263, "600 K": 0.264}, "vibrational_entropy_at_300_k_j_per_k_and_mole_of_atoms": 42.3, "zero_point_energy_mev_per_atom": 24.1}, "vibrations": {"method": "Our sums over the same harmonic r²SCAN+rVV10 modes and Allen–Feldman diffusivities of our DFT code, with the cells pooled. A participation ratio is 1 where all atoms share a mode's energy equally.", "known_error": "They weren't checked against measurements. In four cells of various glasses, VASP's wavenumbers agreed within about 5 cm⁻¹ (root mean square). So small a cell describes the lowest band poorly, and overstates a localised mode's participation ratio.", "columns": ["per cent of the modes", "their mean diffusivity in mm²/s", "per cent of the conductivity at 300 K", "their mean participation ratio at Γ", "per cent of the infrared intensity at Γ, by the Born charges of cell 6"], "by_wavenumber_per_cm": {"0 to 20": [1.6, 0.676, 8.8, 0.27, 0.5], "20 to 40": [7.7, 0.333, 21.3, 0.4, 2.7], "40 to 60": [12.1, 0.242, 24.1, 0.42, 6.3], "60 to 80": [13.1, 0.183, 19.7, 0.46, 8.9], "80 to 100": [10.0, 0.132, 10.8, 0.45, 7.2], "100 to 120": [6.6, 0.08, 4.3, 0.31, 12.6], "120 to 140": [5.2, 0.045, 1.9, 0.21, 9.3], "140 to 160": [6.5, 0.044, 2.3, 0.21, 10.1], "160 to 180": [7.0, 0.03, 1.7, 0.16, 11.7], "180 to 200": [7.0, 0.03, 1.6, 0.16, 9.4], "200 to 220": [7.5, 0.023, 1.3, 0.15, 6.3], "220 to 240": [7.3, 0.024, 1.3, 0.15, 6.9], "240 to 260": [6.1, 0.017, 0.8, 0.12, 4.7], "260 to 280": [2.4, 0.008, 0.1, 0.06, 3.5], "280 to 300": [0.1, 0.0, 0.0, 0.03, 0.0]}}, "run_times": ["r²SCAN+rVV10 relaxation, perturbation theory and Allen–Feldman sums in our DFT code, 5 runs (100 atoms): 839 to 1,088 s each on 16 vCPUs (AMD EPYC).", "r²SCAN+rVV10 relaxation, perturbation theory with a field and Allen–Feldman sums in our DFT code (100 atoms): 1,066 s on 16 vCPUs (AMD EPYC)."]}